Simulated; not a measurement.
{"formula": "Tl2O3", "space_group": "Ia-3", "property": "relaxed structure and ground state", "method": {"name": "LAK", "program": "VASP 6.6.1", "in_general": "The crystal is relaxed with density functional theory in VASP, a plane-wave PAW code, using LAK, a meta-GGA functional, with spin. DFT starts from a learned potential's guess (PET-MAD or PET-OMat) where that lies near the starting structure, and from the starting structure too where the guess goes far. A few collinear magnetic orders are tried wherever a moment survives, and the relaxation keeps the starting symmetry unless such an order lowers it. All this is at 0 K, for perfectly ordered crystals, without zero-point energy, spin–orbit coupling, a Hubbard U or long-range dispersion forces. VASP gives the energies, forces and stresses, and our own optimiser moves the atoms and the cell, with the stress corrected for the finite cutoff."}, "values": {"volume_Å3_per_atom": 15.52, "density_g_per_cm3": 9.78, "formation_energy_eV_per_atom": -0.751, "band_gap_eV": 0.0, "magnetic_order": "none"}, "structure": {"cell": {"a": 10.747}, "sites": [["Tl", "8a", 0, 0, 0], ["Tl", "24d", 0.2814, 0, 0.25], ["O", "48e", 0.0964, 0.1383, 0.6328]], "relaxed_in": "LAK", "starting_structure": "a measured one from the Crystallography Open Database", "before_relaxation": {"space_group": "Ia-3", "cell": {"a": 10.536}, "sites": [["Tl", "8a", 0, 0, 0], ["Tl", "24d", 0.2843, 0, 0.25], ["O", "48e", 0.1069, 0.1482, 0.6397]]}}, "measured": ["Measured at an unlisted temperature: a = 10.536 Å (Berastegui et al., Solid State Sciences 6, 433, 2004; COD 1535188). The relaxed volume is 6.1% larger. In the measured cell, the relaxed fractional coordinates put every atom within 0.17 Å of its measured place. One Tl atom's 6 nearest O in the measured crystal lie at a mean of 2.42 Å, and in the relaxed one the same atoms lie at a mean of 2.31 Å. Either the calculation or the measurement may be at fault, since published coordinates are often much less sure than the cell."], "notes_on_the_results": {"notes": ["Relaxed Tl₂O₃: space group Ia-3, 40 atoms in the primitive cell, 15.52 Å³ per atom, 9.78 g/cm³", "Neighbours: Tl1 has 6 O at 2.31 Å [TlO₆ octahedron, angles 80 to 100°]. Tl2 has 6 O (2 at 2.25 and 4 at 2.35 Å). O has 4 Tl (1 at 2.25, 1 at 2.31 and 2 at 2.35 Å). The shortest Tl–Tl distance is 3.57 Å.", "DFT ends in this structure both from the starting structure and from a learned potential's guess.", "Formation energy: −0.751 eV per atom, from hcp Tl (space group P6_3/mmc) and O₂ molecules.", "Magnetism: no moments survive from a start with parallel spins.", "Band gap (LAK): none, or under 0.05 eV, as the valence and conduction bands touch or nearly do. The density of states at the Fermi level, averaged over about 0.1 eV, is 0.05 per eV per atom."]}, "run_times": {"this_calculation": ["The learned potential PET-MAD, first guess at the structure, which DFT may not use (40 atoms): 13 s on 4 vCPUs (Intel Xeon).", "VASP, LAK single point, 2 runs (40 atoms, 2×2×2 k-mesh, spin-polarised, light settings): 12 min each on 4 vCPUs (AMD EPYC).", "VASP, LAK single point (40 atoms, 5×5×5 k-mesh): 9.0 min on 16 vCPUs (Intel Xeon).", "The learned potential PET-OMat, finite-difference Hessian to precondition DFT's relaxation, 2 runs (40 atoms): 9 to 10 s each on 4 vCPUs (AMD EPYC).", "VASP, LAK relaxation, 2 runs (40 atoms): 12 min (3×3×3 k-mesh, 5 steps) and 20 min (32 k-points, 4 steps) on 16 vCPUs.", "VASP, LAK single point with band energies (40 atoms, 5×5×5 k-mesh, bands at 21 k-points): 24 min on 16 vCPUs (AMD EPYC).", "Together these used 19 vCPU-hours."]}}